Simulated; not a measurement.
{"formula": "CaCuN", "space_group": "P4_2/mmc", "property": "point defect", "of": {"defect": "interstitial H"}, "method": {"name": "DD-RSH-CAM supercell at one k-point, with the atoms held where r²SCAN left them after a search in PBEsol, and corrected for its size", "program": "VASP 6.6.1, with our DFT code for the band gap and the permittivities, and pydefect 0.10.1 for the correction", "known_error": "Hydrogen's levels were 0.13 eV from measured ones on average in eight semiconductors."}, "notes": ["Those differ slightly, which adds to the error of any difference between the runs, and can by itself fail a check.", "Only its likeliest places were calculated, so a lower one may have been missed. Only the nearest neighbours are listed, so longer bonds may be left out."], "caution": "Some of these results are doubtful; see the notes after them.", "values": {"host_band_gap_eV": 1.89, "stable_charges": [1, -1], "transition_levels": [{"charges": "+1/-1", "above_valence_band_eV": 1.52, "below_conduction_band_eV": 0.37}]}, "structure": {"cell": {"a": 3.667, "c": 6.755}, "sites": [["Ca", "2e", 0, 0, 0.25], ["Cu", "2b", 0.5, 0.5, 0], ["N", "2c", 0, 0.5, 0]], "relaxed_in": "r²SCAN", "starting_structure": "a calculated one from the Alexandria database"}, "ground_state": {"method": "r²SCAN", "program": "our DFT code", "energy_above_hull_meV_per_atom": 0, "magnetic_order": "none"}, "notes_on_the_results": {"notes": ["Charges from +1 to −1 were calculated, in a supercell of 48 atoms whose images lie 10.0 Å apart. There, at one mean-value k-point, away from Γ, VASP relaxed eleven defect structures with PBEsol, and then, with r²SCAN, the best at each charge that the defect held. A relaxation stops, often at its first step in the second functional, once it is predicted to gain under 4 meV more in the first or 8 meV in the second, and that gain is counted. One that runs out of steps may have up to 50 meV left. The size correction (after Kumagai and Oba) uses a static permittivity of 12.2 to 17.6 by axis, from our DFT code's perturbation theory with r²SCAN. That functional gives this crystal a direct gap of only 0.51 eV, so the permittivity is a rough one, from a coarse k-mesh that avoids the points of high symmetry.", "VASP then ran DD-RSH-CAM on three of the defect's structures and on the perfect cell, with the atoms held. Those are the states that were stable in r²SCAN or might become so, and the hybrid hasn't tested any other charge. The valence-band top is the perfect cell's highest level, moved by r²SCAN's step from its k-point to the true top, and the gap of 1.9 eV is DD-RSH-CAM's by our DFT code. DD-RSH-CAM's share of exact exchange falls from 100% at short range to 10% at long range, which is the inverse of the crystal's electronic permittivity, and is half way between at 0.4 Å. In our tests DD-RSH-CAM gives Cu₂O its measured gap, but makes those of CuCl, CuBr and CuI 0.5 to 0.8 eV too wide.", "As the Fermi level rises through the gap, the defect's charge goes from +1 to −1. (+1/−1) lies 1.52 eV above the valence-band top and 0.37 eV below the conduction-band bottom. It takes more than one electron at once (negative U), and there the charge 0 lies 0.27 eV higher.", "Counting from the valence-band top, the study from r²SCAN's energies, in HSE06's gap of 1.4 eV, has (+1/−1) at 1.02 eV. That puts (+1/−1) 0.36 eV below HSE06's conduction-band bottom.", "At a charge of +1, it has 1 N at 1.05 Å. At a charge of −1, it has 2 Cu at 1.80 Å and 4 Ca at 2.43 Å.", "The remaining notes are on the crystal's structure and ground state.", "In r²SCAN, a gap as narrow as this crystal's is often half the real one, or less."]}, "run_times": {"this_property": ["Our DFT code, r²SCAN DFPT permittivity and Born charges with their ground state (6 atoms, 392 k-points, 1,280-point k-mesh for the density and further k-points of its own for the field's response): 42 s on 4 vCPUs (AMD EPYC 9R45).", "Our DFT code, RPA@r²SCAN dielectric matrix at one q-point with its ground state (6 atoms, 8 k-points, 815 empty bands, 150 eV screening cutoff): 17 s on 4 vCPUs (Intel Xeon).", "Our DFT code, DD-RSH-CAM single point (6 atoms, 216 k-points): 42 s on 16 vCPUs (Intel Xeon).", "Our DFT code, DD-RSH-CAM's screened stand-in single point with band energies (6 atoms, 216 k-points, bands at 2 k-points): 86 s on 16 vCPUs (Intel Xeon).", "Our DFT code, r²SCAN single point (6 atoms, 100 k-points): 5 s on 4 vCPUs (Intel Xeon).", "Our DFT code, HSE06 single point with band energies (6 atoms, 216 k-points, bands at 2 k-points): 54 s on 16 vCPUs (Intel Xeon).", "Our DFT code, r²SCAN single point with band energies (6 atoms, 216 k-points, bands at 4 k-points): 5 s on 4 vCPUs (Intel Xeon).", "Our DFT code, r²SCAN DFPT permittivity and Born charges with their ground state (6 atoms, 108 k-points): 2.1 min on 4 vCPUs (Intel Xeon).", "Our DFT code, r²SCAN DFPT Γ-point phonons with their ground state (6 atoms, 108 k-points): 4.4 min on 4 vCPUs (Intel Xeon).", "pydefect, finite-size charge corrections, 13 runs: 1 to 3 s each on 4 vCPUs (AMD EPYC), summing to 31 s.", "Its runs, timed or not, include those on the perfect crystal, and the semilocal search for the defect's structures."]}}